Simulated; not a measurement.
{"formula": "K3NdAc2Se6", "space_group": "C2/m", "property": "band gap", "method": {"name": "HSE06, without phonons or spin–orbit coupling, but for the values that name the coupling", "program": "our DFT code", "known_error": "In our tests on six semiconductors with 4f electrons in the core, HSE06's gap was narrower than the measured one, mostly an edge of absorption, by 0.35 eV on average and by up to 0.6."}, "notes": ["HSE06's band edges were sought on its k-mesh, at points where the ground state's bands lie at or near their edges, and where its own levels pointed to a narrower gap. So a place that symmetry doesn't fix is usually taken from those bands, and is only rough.", "Real 4f levels can lie within the gap, and absorb light below it.", "Coordinates of k are in the reciprocal axes of the conventional cell.", "The remaining notes are on the crystal's structure and ground state.", "Nd is calculated as trivalent, with its 4f electrons held in the core, so their moment and levels are left out. Its PAW file is pslibrary's, regenerated with an added f projector that was set by agreement with VASP.", "The ground state's values with spin–orbit coupling are our DFT code's without it, plus the changes that VASP finds in r²SCAN, since our DFT code can't add it with our PAW files that hold 4f electrons in the core."], "caution": "The crystal's structure or ground state is in some doubt; see the notes after the results.", "values": {"band_gap_eV": 3.04, "gap_type": "indirect", "valence_top_at": "Γ", "conduction_bottom_at": "zone-boundary point k = (1, 0, 0)", "least_direct_gap_eV": 3.17, "least_direct_gap_at": "near k = (0.68, 0, −0.02)", "band_gap_with_spin_orbit_eV": 2.88, "least_direct_gap_with_spin_orbit_eV": 3.04}, "structure": {"cell": {"a": 19.898, "b": 4.471, "c": 9.175, "beta": 105.24}, "sites": [["K", "2a", 0, 0, 0], ["K", "4i", 0.3331, 0, 0.6661], ["Nd", "2c", 0, 0, 0.5], ["Ac", "4i", 0.3353, 0, 0.1703], ["Se", "4i", 0.1557, 0, 0.5916], ["Se", "4i", 0.1725, 0, 0.0693], ["Se", "4i", 0.4962, 0, 0.2777]], "relaxed_in": "r²SCAN+rVV10", "starting_structure": "a calculated one from the Alexandria database"}, "ground_state": {"method": "r²SCAN+rVV10", "program": "our DFT code", "energy_above_hull_meV_per_atom": 7, "band_gap_eV": 2.57, "band_gap_with_spin_orbit_eV": 2.42, "magnetic_order_without_4f_moments": "none"}, "notes_on_the_results": {"notes": ["The gap with spin–orbit coupling is HSE06's, less the 0.16 eV that the coupling takes from the gap in VASP's r²SCAN on this structure. That is only an estimate, and may be too wide, since VASP's band edges weren't searched for. The least direct gap with it is estimated in the same way. The coupling can't be added in our DFT code, since our PAW files with 4f electrons in the core are only scalar-relativistic.", "The remaining notes are on the crystal's structure and ground state.", "The ground state's band edges weren't searched for again with spin–orbit coupling, so its gap with that may be too wide."]}, "run_times": {"this_property": ["Our DFT code, HSE06 single point with band energies (12 atoms, 30 k-points, bands at 6 k-points): 9.2 min on 32 vCPUs (Intel Xeon)."]}}